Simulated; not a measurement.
{"film": "amorphous InGaZnO₄ of low density (5.53 g/cm³)", "defect": "one added F", "series": "Added F atoms in amorphous InGaZnO₄ of low density (5.53 g/cm³), from site to site", "method": "Plane-wave PAW DFT in our DFT code, at the one k-point (¼, ¼, ¼) and at the film's own fixed lattice. r²SCAN found the structures, with the middle of a smooth cutoff at 330 eV in the searches and then at 540 eV. HSE06, DD-PBE0 and HISS are single points at those structures, at 510 eV. DD-PBE0 has 1/ε∞ = 0.292 of exact exchange, by the film's calculated ε∞, and HISS is a double range-separated hybrid. An even number of electrons was relaxed without spin, and then tested for a lower magnetic state in r²SCAN, but not in the hybrids. \"HSE06, relaxed\" is no single point, but has each structure converged again in HSE06. At each charge DFT relaxed starting structures about the site. Where a first round of those gave a form of the wanted sort, with an even number of electrons, a learned potential proposed more. The lowest form of that sort was taken, which needn't be the lowest in the cell. Where hops were searched, it then settled, step by step, into any lower minimum that it reaches with its charge kept, either over less than 0.2 eV or, if that minimum is no hop away, by a way no higher than its lowest hop. The film wasn't annealed about it. Only the ion F⁻ was searched, between the film's atoms or in the place of an O that it pushes out. The first starts lay within about 3.5 Å of the chosen O, and were followed wherever they relaxed to. A formation energy has the Fermi level at the same method's conduction edge, counts F from ½F₂ at rest, and has Kumagai and Oba's correction for a charge's images. The edges are from a 2×2×2 mesh through Γ. Electrons that spread over more than a quarter of the atoms are the band's, and give no value. Atoms' charges and spins, lengths and harmonic wavenumbers are r²SCAN's, the last with all but the defect's own atoms held. A free energy adds the ideal gases, those atoms' modes and an O₂'s spin states, less the chosen O's three modes for each O of the film that those atoms include or replace, and no other change in the film's vibrations or edges. To see whether the glass itself had relaxed, each of r²SCAN's forms was undone and relaxed, which can miss a gain. A form one hop away wasn't, and may include one. It's the end of a hop that was recorded, and others may end lower. In, Ga and Zn count as bonded to O, F or N within 2.65, 2.35 and 2.5 Å, and to Cl within 0.35 more. Two anions are bonded within 2.1 Å, or 2.3 with Cl. A metal's count of O leaves out an added O₂. Its bond to O is broken or made if it passes that length by 0.15 Å on both sides. Coordinates are in Å from the middle of the defect's anions, or from the O that has most of a lone hole, as are a form's distances to the chosen site and to other forms. The film's change leaves out any atom that is added or taken out, with its bonds.", "film's_making": "The film is modelled by 8 cubic, periodic and stoichiometric cells of 168 atoms, with no surface and no hydrogen of their own. A learned potential cooled each from a melt, at 10 K/ps from 1,900 to 700 K, in a swollen box that it then released, which left it less dense, with wider voids. r²SCAN relaxed the cells to zero pressure, though a cube keeps a shear stress of about 1 GPa, and aged them: it put a vacancy (neutral, and +2) or a proton at each O, or a hydride beside each metal atom, relaxed, undid that and relaxed again, and kept any form that was over 0.04 eV lower with no O–O or metal–metal bond. A wider search can still find lower ones. A sputtered or ALD film isn't made so, and its structure may differ.", "known_errors": "At 30 sites of ten such defects in three compositions, r²SCAN's search was repeated with up to twice the starts and other random shakes. Of their 55 forms, 51 kept their energy within 0.05 eV. The other four differed by 0.3 to 0.5 eV (20 to 35% of r²SCAN's mean gap), two each way, so a search can miss a lower form. In cells four times as large, relaxed again in r²SCAN at the lower cutoff and with no new search, 55 formation energies moved by 0.13 eV, and 39 levels by 0.12 (root mean squares; both about 9% of that gap). Those of charged added O, of two holes and of two trapped electrons moved by up to 0.5. At the same structures, 16 r²SCAN levels differed in VASP by 0.04 eV, and 47 formation energies by 0.08 (root mean squares; 3 and 6% of that gap).", "lab_check": "No energy or level of this defect in an amorphous film was compared with a measurement, so those and their trends with composition are unchecked. In crystals, the enthalpies of making ZnF₂ and GaF₃ from their metals' oxides and F₂, with O₂ given off, were compared with measured ones, at 298 K and with r²SCAN's harmonic modes. HSE06's were 2.5% off (0.05 eV for each F; a root mean square), within our bar of 0.2 eV, r²SCAN's and DD-PBE0's 3%, and HISS's 6%. HSE06's gap of amorphous InGaZnO₄ is 21% under measured ones, and DD-PBE0's and HISS's are 8 to 9% over.", "cell": {"atoms": "In24 Ga24 Zn24 O96", "side_Å": 13.19, "film's_density_g/cm³": 5.53}, "site": "cell 8, site 85, an O that was chosen at random, apart from its cell's others", "cell's_gap_eV": {"r²SCAN": 1.25, "HSE06": 2.37, "DD-PBE0": 3.49, "HISS": 3.29, "HSE06, relaxed": 2.42}, "calculated_static_permittivity_in_the_correction": 11.0, "charges": [{"charge": "−1", "starting_structures": "45", "it_is": "a fluoride ion", "its_anions": [{"atom": "F", "its_metals_(and_how_many_O_each_has)": "In at 2.20 Å (4 O), In at 2.20 Å (5 O), Zn at 2.30 Å (4 O)", "Bader_charge_e": -0.8}], "from_the_chosen_site_Å": 2.53, "film's_change": {"furthest_move": "In by 0.27 Å"}, "atoms_within_3.5_Å_xyz": "F 0.00 0.00 0.00; In 1.63 -0.28 1.44; In -1.63 0.78 1.25; Zn 0.93 1.94 -0.82; O -0.03 0.15 2.60; O 1.15 0.62 -2.30; O -2.39 0.86 -0.86; O -0.67 2.63 0.17; O 2.14 1.59 0.59; Zn 1.65 -1.23 -1.82; O -0.21 -1.75 -2.11; O -2.20 -1.31 1.28; O 2.46 -1.48 -0.01; In -1.00 0.06 -2.74; O 0.65 -2.74 1.82", "its_own_atoms'_wavenumbers_cm⁻¹": [348, 341, 239], "formation_energy_eV": {"r²SCAN": -3.19, "HSE06": -3.2, "DD-PBE0": -3.76, "HISS": -3.97, "HSE06, relaxed": -3.23}, "of_which_the_images'_correction_in_r²SCAN_eV": 0.12, "to_add_for_a_free_energy_eV": {"against": "1 bar of F₂", "100 °C": 0.34, "250 °C": 0.46}}], "note_on_the_runs": "A run of rough relaxations has up to four, with the time of all and the steps of the longest.", "run_times": ["rough r²SCAN relaxations of a search, in our DFT code, 13 runs (168 to 169 atoms): 77 to 1,746 s each on 4 vCPUs (AMD EPYC, Intel Xeon).", "relaxations with a learned potential, and not DFT (169 atoms): 8 s on one shared H100.", "r²SCAN relaxation and single point, in our DFT code, 2 runs (168 to 169 atoms): 220 to 759 s each on 8 vCPUs (AMD EPYC, Intel Xeon).", "single points in HSE06, DD-PBE0, HISS, with the search for lower states, in our DFT code (169 atoms): 49 s on one H100.", "HSE06 relaxation and single point, in our DFT code (169 atoms): 39 s on one H100.", "r²SCAN force constants by finite differences, in our DFT code, 2 runs (168 to 169 atoms): 240 to 381 s each on 8 vCPUs (AMD EPYC, Intel Xeon).", "the molecule F₂ in each method, with its modes, in our DFT code (2 atoms): 455 s on 8 vCPUs (Intel Xeon).", "rough r²SCAN relaxations of a search, in our DFT code (168 atoms): 42 s on 8 vCPUs (AMD EPYC).", "single points in HSE06, DD-PBE0, HISS, with the search for lower states, in our DFT code (168 atoms): 68 s on one H200.", "HSE06 relaxation and single point, in our DFT code (168 atoms): 33 s on one H200.", "single points in r²SCAN, HSE06, DD-PBE0, HISS, with the search for lower states, in our DFT code (168 atoms): 132 s on one H200.", "single points in HSE06, with the search for lower states, in our DFT code (168 atoms): 52 s on one H200."]}